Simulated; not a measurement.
{"step": "Ru(dmbd)(CO)2* → Ru(dmbd)(CO)* + CO*", "abbreviations": {"dmbd": "2,3-dimethylbutadiene, C6H10"}, "face": "Ru(10-11)", "about": "Part of a network of reactions for the thermal atomic layer deposition of Ru on itself. The slab was cut from the crystal at rev-vdW-DF2's lattice (a = 2.711, c = 4.276 Å), and is 6.5 Å thick, with its lowest 50% of atoms held. In rev-vdW-DF2 its surface energy is 10% above that of the lowest face that was tried, (0001). In rev-vdW-DF2's tests of this slab with Cl, CO and an adatom, a finer k-mesh than the energies' moved an energy of adsorption by up to 0.02 eV (1.0%), a wider cell (where the site was the same) by 0.008 eV (0.4%), and more held layers by 0.09 eV (4.8%), where the percentages are of those energies' mean size.", "method": "Plane-wave PAW DFT in our DFT code. rev-vdW-DF2 made the structures and vibrations, from starts that learned potentials proposed, and r²SCAN+rVV10, optB88-vdW and RPBE are single points on those structures. optB88-vdW is close kin to rev-vdW-DF2, so their agreement shows little, and RPBE has no dispersion, so it binds large fragments too weakly. A star marks what is adsorbed. Each fragment is alone in its cell on a clean face, where a film that grows is crowded and rough. Energies are electronic, with no zero-point energy unless they say so. The slab is Ru96, with its lowest 48 atoms held, in a cell of 1.59 nm² by 25 Å, with a dipole correction. Its k-mesh is 2×2 shifted for structures and 2×2 shifted for energies, which are extrapolated from a Gaussian smearing of 0.2 eV. Each energy had a search for lower electronic states. rev-vdW-DF2's also tested for a magnet, and the other methods have spin only where it found one. Wavenumbers are with the slab held still, so by the reduced mass the stretch of a bond to one of its atoms is too low, by up to about half where that atom is much the lighter. Reactants and products are each at their lowest found, and apart, from runs that aren't among those timed here. Atoms count as bonded within 1.22 times the sum of their covalent radii plus 0.1 Å, and hollows of different stacking aren't told apart.", "search": "The learned potential PET-MAD began 18 scans and 40 guesses with the bonds half made, and refined the lowest, which it also tried at 24 other places. Another learned potential climbed from 32 copies of the lowest tops. DFT tried 3 of the lowest paths, and a lower one may exist. Moves between sites and conformers are taken to be faster than the step. One calculator jumped between all these structures, which is the likely cause of any warning on its trajectory's energy.", "known_errors": ["Against 15 barriers of small molecules on Ru, Rh, Ir and NiAl, derived from measurements (three are those of functionals that match molecular beams, one of them RPBE), the mean absolute error was 0.41 eV (46% of the mean size) in rev-vdW-DF2, 0.50 (55%) in r²SCAN+rVV10, 0.35 (39%) in optB88-vdW and 0.16 (18%) in RPBE. On average rev-vdW-DF2 put the 7 from the gas 0.56 eV (77%) too low, the 5 splittings on the surface 0.29 eV (31%) too low and the 3 recombinations 0.28 eV (22%) too high. In rev-vdW-DF2, 29 differences between them of over 0.2 eV (0.87 on average) were 58% off, and 86% had the right sign. So rev-vdW-DF2 missed our pass mark (0.2 eV and 25%, with differences under 50% off and 85% right in sign). RPBE met it. Trends between faces are barely tested. No measured case had a halogen, a precursor or a large ligand, or was on Mo or a silicide.", "In all 26 whole reactions that were checked against tabulated enthalpies (of metal halides, carbonyls and RuO₄), all four methods put the way from the gaseous precursor to the film too far uphill, by a mean 1.6 to 1.9 eV a molecule (47% to 57% of the mean size). Their spread doesn't show this error, and how it's shared among the steps is unknown.", "A random 162 steps were searched again on PET-MAD alone, about three times as hard and from another seed. In rev-vdW-DF2 its top was over 0.1 eV lower (about 14% of a typical barrier) in 24, and that much higher in 11. Only 10 of the lower ones were converged saddles that lead to the products, and those were at most 0.5 eV lower.", "As a test of the program alone, VASP made r²SCAN+rVV10 single points on the same structures for 1099 steps of smaller fragments without spin. Its barriers differed from our DFT code's by a mean 0.004 eV (0.6% of their mean size), and by at most 0.03."], "outcome": "The top is a saddle that was converged on DFT's forces, with a negative curvature along its mode. DFT relaxations from its two sides gave the structures before and after it. Those could stop at 0.05 eV/Å, so either may be a shelf and no true minimum.", "top_above_the_reactants_eV": {"rev-vdW-DF2": 0.28, "r²SCAN+rVV10": 0.33, "optB88-vdW": 0.2, "RPBE": 0.03, "range": "0.30 eV, 143% of their mean size (0.13 eV without RPBE)"}, "reaction_energy_eV": {"rev-vdW-DF2": -0.43, "r²SCAN+rVV10": -0.49, "optB88-vdW": -0.35, "RPBE": -0.24, "range": "0.25 eV, 66% of their mean size (0.14 eV without RPBE)", "signs": "agree"}, "rates": {"about": "By transition-state theory, at kT/h over the highest in free energy of the top and the two sides, with no tunnelling, diffusion or count of equivalent paths. Where two fragments meet, a constant is per site, and is to be multiplied by both coverages. The adsorbate's atoms vibrate harmonically on a rigid slab, with imaginary modes and those under 50 cm⁻¹ raised to that, which understates the entropy of what is loosely bound.", "°C": [200, 300, 400], "forward": {"rev-vdW-DF2_zero_point_change_to_the_top_eV": 0.0, "rev-vdW-DF2_prefactor_over_the_top_at_300_°C_per_s": "2.1e+13", "log10_rate_constant_per_s": {"rev-vdW-DF2": [10.3, 10.9, 11.3], "r²SCAN+rVV10": [9.8, 10.4, 10.9], "optB88-vdW": [11.2, 11.6, 11.9], "RPBE": [12.9, 13.0, 13.1], "range": [3.1, 2.6, 2.2], "range_without_RPBE": [1.4, 1.2, 1.0]}}, "backward": {"rev-vdW-DF2_zero_point_change_to_the_top_eV": 0.11, "rev-vdW-DF2_prefactor_over_the_top_at_300_°C_per_s": "1.1e+13", "log10_rate_constant_per_s": {"rev-vdW-DF2": [4.3, 5.8, 6.9], "r²SCAN+rVV10": [3.1, 4.9, 6.1], "optB88-vdW": [6.0, 7.3, 8.1], "RPBE": [8.9, 9.6, 10.1], "range": [5.8, 4.7, 4.0], "range_without_RPBE": [2.9, 2.4, 2.0]}}}, "in_rev-vdW-DF2": {"apart": {"Ru(dmbd)(CO)2*": "Ru to 4 Ru; C to 3 Ru; O to 1 Ru; C to 2 Ru; O to 2 Ru", "Ru(dmbd)(CO)*": "Ru to 4 Ru; C to 1 Ru; C to 3 Ru; C to 2 Ru; O to 1 Ru", "CO*": "C to 4 Ru"}, "along_the_path": {"before": {"eV_against_the_top_on_the_structures_mesh": -0.01, "parting_Ru1–C20_Å": 2.15, "bonded": "Ru to 4 Ru; C to 2 Ru; O to 1 Ru; C to 1 Ru"}, "top": {"eV_against_the_top_on_the_structures_mesh": 0.0, "parting_Ru1–C20_Å": 2.33, "bonded": "Ru to 4 Ru; C to 2 Ru; O to 1 Ru; C to 1 Ru"}, "after": {"eV_against_the_top_on_the_structures_mesh": -0.53, "parting_Ru1–C20_Å": 5.1, "bonded": "Ru to 4 Ru; C to 3 Ru (×2); O to 1 Ru"}}, "at_the_top": {"bonds_to_the_slab_Å": {"Ru1–Ru(s)": [2.65, 2.68, 2.7, 2.73], "C18–Ru(s)": [2.05, 2.31], "O19–Ru(s)": [2.22], "C20–Ru(s)": [1.93]}, "own_bonds_Å": {"Ru1–C2": 2.28, "Ru1–C5": 2.21, "C2–C5": 1.45, "C5–C6": 1.5, "Ru1–C10": 2.2, "C5–C10": 1.44, "Ru1–C11": 2.21, "C10–C11": 1.43, "C10–C14": 1.5, "Ru1–C18": 1.98, "C18–O19": 1.24, "Ru1–C20": 2.33, "C20–O21": 1.18}, "bader_charge_e": -0.67, "bader_charges_e": {"Ru1": 0.49, "C2": -0.22, "C5": -0.07, "C6": 0.04, "C10": -0.07, "C11": -0.13, "C14": 0.04, "C18": 0.46, "O19": -1.09, "C20": 0.72, "O21": -1.12}, "work_function_eV": {"clean": 5.2, "with_it": 4.59}, "d_band_centre_of_the_bonded_atoms_when_clean_eV": -1.37, "largest_move_of_a_slab_atom_Å": 0.12, "wavenumbers_cm-1": "60i 47 54 61 75 108 136 141 152 172 194 198 218 239 273 318 320 336 370 373 415 422 429 439 461 488 512 560 706 731 785 866 902 936 980 984 998 1008 1017 1172 1241 1318 1362 1367 1387 1408 1423 1433 1446 1451 1456 1466 1781 2935 2936 2960 3004 3006 3025 3042 3044 3054 3105", "structure_Å": "Ru1 0.00 0.00 1.79; C2 -0.53 2.06 2.61; H3 -1.48 2.57 2.45; H4 0.34 2.73 2.57; C5 -0.56 1.05 3.65; C6 -1.80 0.89 4.49; H7 -1.95 -0.14 4.84; H8 -1.72 1.54 5.37; H9 -2.70 1.19 3.93; C10 0.64 0.30 3.88; C11 1.73 0.62 3.02; H12 1.97 1.66 2.76; H13 2.61 -0.04 3.05; C14 0.72 -0.81 4.89; H15 -0.21 -1.39 4.95; H16 0.92 -0.38 5.89; H17 1.54 -1.49 4.64; C18 1.05 -1.67 1.58; O19 1.94 -2.34 2.14; C20 -2.15 -0.91 1.87; O21 -2.57 -1.52 2.79; Ru(s) 1.78 0.31 -0.25; Ru(s) 0.03 -1.83 -0.19; Ru(s) -0.25 2.01 0.08; Ru(s) -2.07 -0.15 0.10; Ru(s) 2.69 -2.23 0.05"}}, "notes": ["Whatever has over nine atoms other than H is in a wider cell than the rest. Each energy is taken against its own cell's clean slab."], "run_times": ["a search for a fragment's poses with the learned potential PET-MAD (117 atoms): 1,159 s on 16 vCPUs (Intel Xeon).", "a search for a step's saddles with the learned potential PET-MAD (117 atoms): 817 s on 16 vCPUs (Intel Xeon).", "rev-vdW-DF2 search for a saddle and its ends in our DFT code, with the learned potential PET-MAD choosing the steps, 2 runs (117 atoms): 387 to 7,116 s each on 16 vCPUs (AMD EPYC).", "rev-vdW-DF2 relaxation of a slab in our DFT code (96 atoms): 107 s on 16 vCPUs (Intel Xeon).", "rev-vdW-DF2 single point on a slab in our DFT code, with a search for lower electronic states, 3 runs (96 to 117 atoms): 45 to 2,790 s each on 16 vCPUs (AMD EPYC, Intel Xeon).", "r²SCAN+rVV10 single point on a slab in our DFT code, with a search for lower electronic states, 2 runs (96 to 117 atoms): 365 to 422 s each on 16 vCPUs (AMD EPYC, Intel Xeon).", "optB88-vdW single point on a slab in our DFT code, with a search for lower electronic states, 2 runs (96 to 117 atoms): 58 to 86 s each on 16 vCPUs (AMD EPYC).", "RPBE single point on a slab in our DFT code, with a search for lower electronic states, 2 runs (96 to 117 atoms): 39 to 59 s each on 16 vCPUs (AMD EPYC).", "searches for saddles and their ends with a learned potential, and not DFT (117 atoms): 45 s on one shared H100.", "rev-vdW-DF2 force constants of an adsorbate by finite differences in our DFT code, 4 runs (117 atoms): 808 to 1,546 s each on 16 vCPUs (AMD EPYC, Intel Xeon)."]}